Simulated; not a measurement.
{"formula": "Zr3Co2RuGa3", "space_group": "P-62m", "property": "optical response and colour of a metal", "method": {"name": "r²SCAN", "program": "dft", "known_error": "In our tests on 21 metals, its reflectance near 633 nm missed the measured one by 4 percentage points in the median, but by 19 to 28 in copper, TiN and AuAl₂, and in an earlier test by 38 in VN."}, "notes": ["The spectrum is that of independent particles, without local fields or spin–orbit coupling. The free electrons' damping isn't calculated, but taken as 0.1 eV. The transitions between bands are smeared by 0.1 eV, and their lifetimes, which would smooth peaks and dips, are left out.", "A reflectance is a flat surface's at normal incidence, and the colour is that of its mirror reflection in daylight. They and ε are means over polarisations. The film is free-standing and has that mean ε, and the sunlight is AM1.5G. The sphere is far smaller than the wavelength, and a value for a range is a mean over photon energy.", "These are the figures of the magnetic order that is given, and can change much with that order. The plasma energy and colour can be far off if the moments are false.", "The lowest plasmon is taken as the first energy at which ε₁ rises through zero with an ε₂ under 2, or under 5 if that zero is sharp. The strongest peak of energy loss can lie far higher. Over 8 eV ε₁ often grazes zero, so the plasmon can be many eV wide, and another zero could have counted. Its energy hasn't been tested against measurement.", "The remaining notes are on the crystal's structure and ground state.", "r²SCAN puts the magnetic metals Cr, Fe and Co too low in energy beside many of their compounds, so one that has been made can seem unstable, most of all where that element is among its competing phases.", "r²SCAN can give a metal moments that are too large, or that the real one lacks, and can choose the wrong order."], "values": {"unscreened_plasma_energy_of_free_electrons_eV": 2.57, "least_unscreened_plasma_energy_over_polarisations_eV": 2.29, "polarisation_of_plasmon_and_onset": "across c", "lowest_plasmon_eV": 17.21, "interband_onset_eV": null, "reflectance_percent": {"450 nm": 51, "550 nm": 52, "633 nm": 52, "650 nm": 52}, "permittivity_at_633_nm": {"ε1": 13, "ε2": 25}, "interband_ε2": {"0.5 eV": 62, "0.75 eV": 32, "1 eV": 20, "1.25 eV": 21, "1.5 eV": 19, "2 eV": 25, "3 eV": 23, "5 eV": 10}, "colour_CIELAB": {"L*": 77, "a*": -1, "b*": 1, "C*": 1}, "sunlight_absorbed_by_an_opaque_piece_percent": 48, "daylight_through_a_10_nm_film_percent": 18, "width_of_hyperbolic_range_eV": 0.0, "absorption_of_a_small_sphere_in_water_um2_per_um3": {"400 to 700 nm": 9.5, "700 to 1350 nm": 4.5}, "mean_interband_ε2_from_800_to_2500_nm": 27}, "structure": {"cell": {"a": 7.126, "c": 3.263}, "sites": [["Zr", "3f", 0.3951, 0, 0], ["Co", "2d", "1/3", "2/3", 0.5], ["Ru", "1a", 0, 0, 0], ["Ga", "3g", 0.7193, 0, 0.5]], "relaxed_in": "r²SCAN", "starting_structure": "a calculated one from the Open Quantum Materials Database"}, "ground_state": {"method": "r²SCAN", "program": "dft", "energy_above_hull_meV_per_atom": 26, "magnetic_order": "antiferromagnetic"}, "notes_on_the_results": {"notes": ["The free electrons' plasma energy is 2.57 eV (2.7 across c and 2.3 along c). The plasmon is given for light polarised across c, where the crystal conducts best. That polarisation's ε₁ first rises through zero at 0.97 eV, but with an ε₂ of 24 that is too damped to count as a plasmon. The lowest zero that is sharp, or has little loss, is the plasmon at 17.21 eV.", "Up to 8 eV, the mean ε₂ of the transitions between bands has a local peak of 24 at 2.3 eV. For light polarised across c, the ε₂ of the transitions between bands is already over 1 at 0.3 eV, the lowest energy that is looked at, so no onset is given. A clear window, in which it stays under 1 just above the plasmon, is looked for only where the plasmon lies under 5 eV.", "At 633 nm, depending on the polarisation, it reflects 51% across c and 54% along c, a contrast of 2 points by the unrounded values.", "The absorption of a small sphere of it in water has no strong, clear peak between 0.5 and 5 eV, but rises to 52 μm² per μm³ by 5 eV. The sphere's plasmon needs ε₁ near −3.5 and a small ε₂.", "From 0.40 eV to 0.96 eV, ε₁ is negative for one polarisation and positive for another, and that is the widest of several such stretches. But to count as hyperbolic it has to be larger in size than ε₂ in both, and no such range is 0.05 eV wide. Within that stretch it comes nearest at 0.66 eV, where ε is −11 + 41i across c and 7.2 + 28i along c."]}, "run_times": {"this_property": ["r²SCAN single point with independent-particle optics (9 atoms, 735 k-points, 138 bands, k·p interpolation between the k-points, spin-polarised): 71 s on 16 vCPUs (AMD EPYC)."]}}